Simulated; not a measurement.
{"formula": "LiAu2Zn2", "space_group": "C2/m", "property": "optical response and colour of a metal", "method": {"name": "r²SCAN", "program": "dft", "known_error": "In our tests on 21 metals, its reflectance near 633 nm missed the measured one by 4 percentage points in the median, but by 19 to 28 in copper, TiN and AuAl₂, and in an earlier test by 38 in VN."}, "notes": ["The spectrum is that of independent particles, without local fields or spin–orbit coupling. The free electrons' damping isn't calculated, but taken as 0.1 eV. The transitions between bands are smeared by 0.1 eV, and their lifetimes, which would smooth peaks and dips, are left out.", "A reflectance is a flat surface's at normal incidence, and the colour is that of its mirror reflection in daylight. They and ε are means over polarisations. The film is free-standing and has that mean ε, and the sunlight is AM1.5G. The sphere is far smaller than the wavelength, and a value for a range is a mean over photon energy.", "r²SCAN puts the filled d bands of Au too high, so any transitions from them begin too low, in a true metal by some tenths of an eV.", "The lowest plasmon is taken as the first energy at which ε₁ rises through zero with an ε₂ under 2, or under 5 if that zero is sharp. The strongest peak of energy loss can lie far higher. Over 8 eV ε₁ often grazes zero, so the plasmon can be many eV wide, and another zero could have counted. Its energy hasn't been tested against measurement."], "values": {"unscreened_plasma_energy_of_free_electrons_eV": 7.73, "least_unscreened_plasma_energy_over_polarisations_eV": 7.21, "polarisation_of_plasmon_and_onset": "in the direction in which the crystal conducts best", "lowest_plasmon_eV": 9.52, "interband_onset_eV": null, "reflectance_percent": {"450 nm": 69, "550 nm": 68, "633 nm": 75, "650 nm": 76}, "permittivity_at_633_nm": {"ε1": -16, "ε2": 14}, "interband_ε2": {"0.5 eV": 42, "0.75 eV": 45, "1 eV": 26, "1.25 eV": 26, "1.5 eV": 25, "2 eV": 13, "3 eV": 7.9, "5 eV": 3.8}, "plasmonic_quality_−ε1/ε2_at_633_nm": 1.2, "colour_CIELAB": {"L*": 87, "a*": 4, "b*": 1, "C*": 4}, "sunlight_absorbed_by_an_opaque_piece_percent": 23, "daylight_through_a_10_nm_film_percent": 27, "width_of_hyperbolic_range_eV": 0.0, "absorption_of_a_small_sphere_in_water_um2_per_um3": {"400 to 700 nm": 16, "700 to 1350 nm": 2.7}, "mean_interband_ε2_from_800_to_2500_nm": 32}, "structure": {"cell": {"a": 8.743, "b": 3.922, "c": 6.136, "beta": 134.09}, "sites": [["Li", "2a", 0, 0, 0], ["Au", "4i", 0.2196, 0, 0.6407], ["Zn", "4i", 0.4111, 0, 0.2155]], "relaxed_in": "r²SCAN", "starting_structure": "a calculated one from the Alexandria database"}, "ground_state": {"method": "r²SCAN", "program": "dft", "energy_above_hull_meV_per_atom": 4, "magnetic_order": "none"}, "notes_on_the_results": {"notes": ["The free electrons' plasma energy is 7.73 eV (8.3 at 15° from a, 7.6 at 59° from c and 7.2 along b). The plasmon is given for light polarised in the direction in which the crystal conducts best. With the transitions between bands, the lowest plasmon lies at 9.52 eV, where that polarisation's ε₁ rises through zero and ε₂, with the free electrons' part, is 1.9.", "Up to 8 eV, the mean ε₂ of the transitions between bands has a local peak of 48 at 0.6 eV. For light polarised in the direction in which the crystal conducts best, the ε₂ of the transitions between bands is already over 1 at 0.3 eV, the lowest energy that is looked at, so no onset is given. A clear window, in which it stays under 1 just above the plasmon, is looked for only where the plasmon lies under 5 eV.", "At 633 nm, depending on the polarisation, the reflectance runs from 73 to 78%, a contrast of 4 points by the unrounded values.", "The absorption of a small sphere of it in water has no strong, clear peak between 0.5 and 5 eV, but rises to 117 μm² per μm³ by 5 eV. The sphere's plasmon needs ε₁ near −3.5 and a small ε₂."]}, "run_times": {"this_property": ["r²SCAN single point with independent-particle optics (5 atoms, 768 k-points, 384-point k-mesh for the optics, 58 bands, k·p interpolation between the k-points): 59 s on 4 vCPUs (Intel Xeon)."]}}